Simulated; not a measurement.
{"formula": "ScMgNiPt", "space_group": "F-43m", "property": "relaxed structure and formation energy", "method": {"name": "r²SCAN", "program": "our DFT code", "known_error": "On alloys and other crystals with few anions or none in our tests, it missed measured formation enthalpies by 0.05 eV per atom and volumes by 1.5% on average. Its competing phases and elements may have used any of our builds. Put on one zero, their energies agreed within 0.13 meV per atom in nine of ten, but about one magnetic run in fifty ended in another state."}, "notes": ["A learned potential took the relaxation's first steps, and DFT finished it. No distortion of lower symmetry was looked for, except any that an order of spins or orbitals brings, so the crystal may be unstable against one.", "The values with spin–orbit coupling rest on a further run, with no atom moved. All the others leave it out. In our tests on six compounds, our DFT code and VASP differed by 0.01 eV per atom on average in the coupling's effect on the formation energy.", "The hull is built from a list of measured and predicted phases of these elements, in the same method. Most of those were relaxed by a learned potential and then loosely by DFT, which in a few left the potential's cell as it was.", "In our tests the cohesive energies of 22 transition metals missed by 0.4 eV per atom on average, and a compound carries its elements' errors in proportion.", "The states at the Fermi level are averaged over about 0.1 eV.", "Our list of phases has no other structure of this formula, so none was compared."], "values": {"formation_energy_eV_per_atom": -0.746, "energy_above_hull_meV_per_atom": 47, "cohesive_energy_eV_per_atom": 4.76, "band_gap_eV": 0.0, "states_at_fermi_level_per_eV_per_atom": 0.61, "unenhanced_sommerfeld_coefficient_mJ_per_K2_per_mol_of_atoms": 1.43, "density_g_per_cm3": 8.54, "volume_Å3_per_atom": 15.7, "magnetic_order": "none", "formation_energy_with_spin_orbit_eV_per_atom": -0.734, "band_gap_with_spin_orbit_eV": 0.0, "states_at_fermi_level_with_spin_orbit_per_eV_per_atom": 0.58, "dimensions_of_bonding": 3, "is_polar": false, "nearest_neighbours_Å": {"Mg–Ni": 2.73, "Sc–Ni": 2.73, "Sc–Pt": 2.73}, "neighbours": {"Sc": "4 Ni at 2.73 Å, 4 Pt at 2.73 Å and 6 Mg at 3.16 Å", "Mg": "4 Ni at 2.73 Å, 4 Pt at 2.73 Å and 6 Sc at 3.16 Å", "Ni": "4 Mg at 2.73 Å, 4 Sc at 2.73 Å and 6 Pt at 3.16 Å", "Pt": "4 Sc at 2.73 Å, 4 Mg at 2.73 Å and 6 Ni at 3.16 Å"}, "lowest_mixture_of_other_formulas": [{"formula": "ScPt", "space_group": "Cmcm", "share_of_atoms": 0.375, "formation_energy_eV_per_atom": -1.32, "structure_is_from": "OQMD"}, {"formula": "ScMgNi4", "space_group": "F-43m", "share_of_atoms": 0.375, "formation_energy_eV_per_atom": -0.381, "structure_is_by_analogy": true}, {"formula": "Mg3Pt", "space_group": "P6_3cm", "share_of_atoms": 0.25, "formation_energy_eV_per_atom": -0.62, "structure_is_from": "the Materials Project"}], "energy_above_that_mixture_meV_per_atom": 47}, "structure": {"cell": {"a": 6.31}, "sites": [["Sc", "4a", 0, 0, 0], ["Mg", "4b", 0.5, 0.5, 0.5], ["Ni", "4c", 0.25, 0.25, 0.25], ["Pt", "4d", 0.75, 0.75, 0.75]], "relaxed_in": "r²SCAN", "before_relaxation": {"source": "a calculated one from the Alexandria database", "space_group": "F-43m", "cell": {"a": 6.364}, "sites": [["Sc", "4a", 0, 0, 0], ["Mg", "4b", 0.5, 0.5, 0.5], ["Ni", "4c", 0.25, 0.25, 0.25], ["Pt", "4d", 0.75, 0.75, 0.75]]}}, "notes_on_the_results": {"notes": ["The formation energy is relative to hcp Sc (ferromagnetic in r²SCAN, unlike the real metal; the moments lower that metal by about 40 meV per Sc atom), hcp Mg, ferromagnetic fcc Ni and fcc Pt.", "The ScPt in the mixture lies 15 meV per atom below a measured form, which is in space group Pm-3m (COD 1523662).", "No lower state came from starting with parallel or opposed spins."]}, "run_times": {"relaxation_and_ground_state": ["The learned potential PET-OMat, first guess at the structure, which DFT may not use (4 atoms): 11 s on 4 vCPUs (AMD EPYC).", "Our DFT code, r²SCAN single point, 7 runs: from 5 s (4 atoms, 8×8×8 k-mesh, light settings) to 22 s (8 atoms, 256 k-points, spin-polarised, light settings) on 4 vCPUs (AMD EPYC), summing to 74 s.", "Our DFT code, r²SCAN relaxation, 2 runs (4 atoms): 8 s (9×9×9 k-mesh, 4 steps) and 15 s (15×15×15 k-mesh, 5 steps) on 4 vCPUs (AMD EPYC).", "Our DFT code, r²SCAN single point with band energies (4 atoms, 9×9×9 k-mesh, bands at 132 k-points): 10 s on 4 vCPUs (AMD EPYC).", "Our DFT code, r²SCAN single point with density of states (4 atoms, 13×13×13 k-mesh): 9 s on 4 vCPUs (AMD EPYC).", "Our DFT code, r²SCAN+SOC single point with density of states (4 atoms, 13×13×13 k-mesh): 10 s on 16 vCPUs (AMD EPYC).", "Together these used 11 vCPU-minutes."]}}